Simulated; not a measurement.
{"formula": "La3RhTe2", "space_group": "I4/mmm", "property": "orbital make-up of the electronic states", "method": {"name": "r²SCAN+rVV10, with Löwdin's projections of the states", "program": "our DFT code", "known_error": "In our tests on 61 crystals, our DFT code and VASP agreed within 0.05 eV on a centre and 1 point on a share nine times in ten, but another choice of orbitals often changes a share by 10 to 60% of itself, and typically moves a centre by 0.1 eV, or by 0.3 for an early metal's d and 0.7 for a metal's p."}, "notes": ["Our DFT code projects the states on free atoms' orbitals, made orthogonal by Löwdin's method, and our own script averages over energy, so counts and shares are approximate.", "A shell's centre is the mean energy of the middle 80% of its filled states, over all its element's atoms, and its marks are the means around their 10% and 90% points. Its count includes its share of the bonds, so a formally empty shell has one too.", "Energies are from the Fermi level, and states are counted down to −12 eV, or −17 for La 5d, Te 5s and Te 5p. A shell may have gaps between its marks, so its centre is a mean and needn't be a level. Weight in a distant band can pull a mark far out, and the centre too.", "Densities of states are of both spins, and are converged to about 5%, except beside narrow peaks and in dips. Those at the Fermi level are averaged over about 0.1 eV, so beside a steep edge they take in its tail.", "The rest of the states lies in shells that aren't named, such as most elements' outer s, or in no orbital, as between the atoms. Most metals' empty p shells aren't projected on, so their neighbours' counts and shares take in part of that weight.", "The d shell of La is wide enough to take in part of the neighbours' states, so its weight in the filled states and at the Fermi level can be too high.", "The f shell of La is empty in the free atom, so its count is mixed in from other states, and its weight in the filled states and at the Fermi level depends much on the projection.", "These states are calculated without spin–orbit coupling, which would split Te 5p."], "values": {"filled_shells": {"La 5d": {"electrons_per_atom": 2.0, "centre_eV": -2.71, "lower_mark_eV": null, "upper_mark_eV": -0.3}, "La 4f": {"electrons_per_atom": 0.2, "centre_eV": -2.42, "lower_mark_eV": -3.7, "upper_mark_eV": -0.4}, "Rh 4d": {"electrons_per_atom": 8.3, "centre_eV": -2.64, "lower_mark_eV": -3.2, "upper_mark_eV": -1.9}, "Te 5s": {"electrons_per_atom": 1.6, "centre_eV": -11.95, "lower_mark_eV": -12.2, "upper_mark_eV": -11.7}, "Te 5p": {"electrons_per_atom": 4.4, "centre_eV": -3.66, "lower_mark_eV": -4.7, "upper_mark_eV": -2.6}}, "states_at_the_fermi_level_per_eV_per_atom": 0.68, "mean_states_per_eV_per_atom_in_ranges_from_the_fermi_level": {"−1.5 to 0 eV": 0.29, "−0.3 to 0 eV": 0.51, "0 to 0.3 eV": 0.91, "0 to 1.5 eV": 0.99}, "shares_at_the_fermi_level_percent": {"La 5d": 72, "Rh 4d": 7, "La 4f": 6, "Te 5p": 2, "the rest": 13}, "states_at_the_fermi_level_per_eV_per_atom_of_its_element": {"La 5d": 0.98, "La 4f": 0.076, "Rh 4d": 0.28, "Te 5s": 0.002, "Te 5p": 0.044}}, "structure": {"cell": {"a": 4.524, "c": 18.672}, "sites": [["La", "2a", 0, 0, 0], ["La", "4e", 0, 0, 0.3579], ["Rh", "2b", 0, 0, 0.5], ["Te", "4e", 0, 0, 0.1747]], "relaxed_in": "r²SCAN+rVV10", "starting_structure": "a calculated one from the Alexandria database"}, "ground_state": {"method": "r²SCAN+rVV10", "program": "our DFT code", "energy_above_hull_meV_per_atom": 61, "magnetic_order": "none"}, "notes_on_the_results": {"notes": ["Part of La 5d lies far down, among the s bands, which pull its lower mark down to −6.4 eV, so that isn't given as a value.", "Within 1.5 eV of the Fermi level the density of states, per eV and atom and averaged over about 0.1 eV, is highest (2.29) at the upper end of that range. Within 1.5 eV of the Fermi level it is lowest (0.011) at −1.05 eV."]}, "run_times": {"this_property": ["Our DFT code, r²SCAN+rVV10 single point with density of states (6 atoms, 8×8×8 k-mesh, 15×15×15 k-mesh for the density of states): 20 s on 16 vCPUs (AMD EPYC)."]}}